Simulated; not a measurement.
{"formula": "CeYb(PO4)2", "space_group": "C2", "property": "Bader charges", "method": {"name": "r²SCAN+U (U = 1 eV on Ce), with Bader's analysis of the density", "program": "our DFT code", "known_error": "In our tests on over 100 crystals, our DFT code's and VASP's mean charges of an element differed by 0.01 e in the median, and by about 0.3 e at most, in perchlorates, where our DFT code's match a calculation with all the electrons."}, "notes": ["A Bader charge is not an oxidation state: in a salt it's usually smaller, and in an alloy it also counts how the atoms share the space.", "Our own script averages the atoms' charges, and gives any maximum of the density on a bond between two like atoms of a non-metal or metalloid to those atoms.", "The values leave out spin–orbit coupling.", "The remaining notes are on the crystal's structure and ground state.", "r²SCAN binds trivalent Yb too weakly, by about 0.6 eV for each Yb atom beyond its usual error, and divalent YbCl₂ by 0.4, in our tests against measurement. It also puts Yb's filled 4f levels too high, which narrows the gap of a compound of divalent Yb or closes it.", "r²SCAN+U can choose the wrong magnetic order, or give one to a crystal that really has none."], "caution": "Some of these results are doubtful; see the notes after them.", "values": {"mean_charges_e": null}, "structure": {"cell": {"a": 7.494, "b": 5.036, "c": 7.938, "beta": 91.61}, "sites": [["Ce", "2a", 0, 0, 0], ["Yb", "2b", 0, 0.0149, 0.5], ["P", "4c", 0.1098, 0.4483, 0.2595], ["O", "4c", 0.0534, 0.2597, 0.7452], ["O", "4c", 0.0564, 0.7423, 0.2645], ["O", "4c", 0.2173, 0.3637, 0.417], ["O", "4c", 0.2011, 0.3893, 0.0905]], "relaxed_in": "r²SCAN+U (U = 1 eV on Ce)", "starting_structure": "a calculated one from the Alexandria database"}, "ground_state": {"method": "r²SCAN+U", "program": "our DFT code", "energy_above_hull_meV_per_atom": 34, "magnetic_order": "ferrimagnetic", "kind_of_order_is_decided_in_this_method": false}, "notes_on_the_results": {"notes": ["A run for this analysis departs from the ground state's: a moment differs by 1.58 μB. So one of the two isn't converged, or they are in different states. For that reason its figures, which follow, don't count as the crystal's values.", "Bader charges, in e, as each element's mean: Ce +2.38, Yb +2.19, P +3.87 and O −1.54.", "The atoms' regions have mean volumes, in Å³, of: Ce 17.0, Yb 12.5, P 2.7 and O 14.3.", "The remaining notes are on the crystal's structure and ground state.", "The ground state's Fermi level lies less than 0.1 eV above a gap of about 0.8 eV, with 1 electron between them for every 12 atoms, and less than 0.1 eV below a gap of about 1.6 eV, with 1 hole between them for every 12 atoms.", "The crystal comes out as a metal with its U, which suits insulators: a U favours moments, and an order of charges or orbitals that would open a gap can be missed."]}, "run_times": {"this_property": ["Our DFT code, r²SCAN+U single point with Bader charges (12 atoms, 605 k-points, spin-polarised): 17 min on 16 vCPUs (Intel Xeon)."]}}